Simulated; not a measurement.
{"formula": "MgPd6Bi", "space_group": "P4/mmm", "property": "optical response and colour of a metal", "method": {"name": "r²SCAN", "program": "dft", "known_error": "In our tests on 21 metals, its reflectance near 633 nm missed the measured one by 4 percentage points in the median, but by 19 to 28 in copper, TiN and AuAl₂, and in an earlier test by 38 in VN."}, "notes": ["The spectrum is that of independent particles, without local fields or spin–orbit coupling. The free electrons' damping isn't calculated, but taken as 0.1 eV. The transitions between bands are smeared by 0.1 eV, and their lifetimes, which would smooth peaks and dips, are left out.", "A reflectance is a flat surface's at normal incidence, and the colour is that of its mirror reflection in daylight. They and ε are means over polarisations. The film is free-standing and has that mean ε, and the sunlight is AM1.5G. The sphere is far smaller than the wavelength, and a value for a range is a mean over photon energy.", "The lowest plasmon is taken as the first energy at which ε₁ rises through zero with an ε₂ under 2, or under 5 if that zero is sharp."], "values": {"unscreened_plasma_energy_of_free_electrons_eV": 4.01, "least_unscreened_plasma_energy_over_polarisations_eV": 3.85, "polarisation_of_plasmon_and_onset": "none, as they are those of the mean ε", "lowest_plasmon_eV": null, "interband_onset_eV": null, "reflectance_percent": {"450 nm": 61, "550 nm": 62, "633 nm": 63, "650 nm": 63}, "permittivity_at_633_nm": {"ε1": -5.9, "ε2": 28}, "interband_ε2": {"0.5 eV": 31, "0.75 eV": 32, "1 eV": 40, "1.25 eV": 44, "1.5 eV": 40, "2 eV": 27, "3 eV": 12, "5 eV": 5.6}, "plasmonic_quality_−ε1/ε2_at_633_nm": 0.21, "colour_CIELAB": {"L*": 83, "a*": 1, "b*": 1, "C*": 1}, "sunlight_absorbed_by_an_opaque_piece_percent": 38, "daylight_through_a_10_nm_film_percent": 18, "width_of_hyperbolic_range_eV": 0.0, "absorption_of_a_small_sphere_in_water_um2_per_um3": {"400 to 700 nm": 14, "700 to 1350 nm": 3.5}, "mean_interband_ε2_from_800_to_2500_nm": 38}, "structure": {"cell": {"a": 5.653, "c": 4.05}, "sites": [["Mg", "1a", 0, 0, 0], ["Pd", "2f", 0, 0.5, 0], ["Pd", "4k", 0.2438, 0.2438, 0.5], ["Bi", "1c", 0.5, 0.5, 0]], "relaxed_in": "r²SCAN", "starting_structure": "a calculated one from the Alexandria database"}, "ground_state": {"method": "r²SCAN", "program": "dft", "energy_above_hull_meV_per_atom": 0, "magnetic_order": "none"}, "notes_on_the_results": {"notes": ["The free electrons' plasma energy is 4.01 eV (4.1 across c and 3.9 along c). The mean ε₁ first rises through zero at 0.63 eV, but with an ε₂ of 37 that is too damped to count as a plasmon. The mean ε has no plasmon up to 24 eV.", "Up to 8 eV, the mean ε₂ of the transitions between bands has a local peak of 45 at 1.2 eV. It is already over 1 at 0.3 eV, the lowest energy that is looked at, so no onset is given.", "At 633 nm, by axis, ε is −10 + 28i across c and 2.5 + 27i along c. Depending on the polarisation, it reflects 66% across c and 57% along c, a contrast of 9 points.", "The absorption of a small sphere of it in water has no strong, clear peak between 0.5 and 5 eV, but rises to 87 μm² per μm³ by 5 eV. The sphere's plasmon needs ε₁ near −3.5 and a small ε₂.", "From 1.69 eV to 2.06 eV, ε₁ is negative for one polarisation and positive for another, and that is the widest of several such stretches. But to count as hyperbolic it has to be larger in size than ε₂ in both, and no such range is 0.05 eV wide. Within that stretch it comes nearest at 1.88 eV, where ε is −9.9 + 31i across c and 2.9 + 26i along c."]}, "run_times": {"this_property": ["r²SCAN single point with independent-particle optics (8 atoms, 448 k-points, 112-point k-mesh for the optics, 138 bands, k·p interpolation between the k-points): 70 s on 4 vCPUs (AMD EPYC)."]}}